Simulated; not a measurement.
{"formula": "La7YCo3", "space_group": "P3m1", "property": "orbital make-up of the electronic states", "method": {"name": "r²SCAN, with Löwdin's projections of the states", "program": "our DFT code", "known_error": "In our tests on 61 crystals, our DFT code and VASP agreed within 0.05 eV on a centre and 1 point on a share nine times in ten, but another choice of orbitals often changes a share by 10 to 60% of itself, and typically moves a centre by 0.1 eV, or by 0.3 for an early metal's d and 0.7 for a metal's p."}, "notes": ["Our DFT code projects the states on free atoms' orbitals, made orthogonal by Löwdin's method, and our own script averages over energy, so counts and shares are approximate.", "The remaining notes are on the crystal's structure and ground state.", "r²SCAN puts the magnetic metals Cr, Fe and Co too low in energy beside many of their compounds, so one that has been made can seem unstable, most of all where that element is among its competing phases."], "caution": "The crystal's structure or ground state is in some doubt; see the notes after the results.", "values": {"filled_shells": null, "shares_at_the_fermi_level_percent": null}, "structure": {"cell": {"a": 7.878, "c": 6.506}, "sites": [["La", "1a", 0, 0, 0], ["La", "3d", 0.4973, 0.5027, 0.0183], ["La", "3d", 0.8333, 0.1667, 0.5419], ["Y", "1b", "1/3", "2/3", 0.5486], ["Co", "3d", 0.1678, 0.8322, 0.779]], "relaxed_in": "r²SCAN", "starting_structure": "a calculated one from the Alexandria database"}, "ground_state": {"method": "r²SCAN", "program": "our DFT code", "energy_above_hull_meV_per_atom": 110, "magnetic_order": "ferromagnetic"}, "notes_on_the_results": {"notes": ["A run for this analysis departs from the ground state's: a moment differs by 0.49 μB. So one of the two isn't converged, or they are in different states. For that reason its figures, which follow, don't count as the crystal's values. Filled states per atom, of the shells that this analysis covers, with their centre, and in brackets their mean energies around the 10% and the 90% mark: La 5d, 2.2 electrons at −1.46 eV (−2.54 to −0.18); La 4f, 0.2 electrons at −1.37 eV (−2.31 to −0.15); Y 4d, 1.9 electrons at −1.49 eV (−2.53 to −0.21); Co 3d, 8.0 electrons at −1.77 eV (−2.35 to −1.25). Energies are from the Fermi level, and states are counted down to −12 eV, or −17 for La 5d and Y 4d. A shell may have gaps between its marks, and a little weight in a distant band can pull either one far out. The d shells of La and Y are wide enough to take in part of their neighbours' states, so their counts can be too high. The f shell of La is empty in the free atom, so what is counted in it is mixed in from other states, and depends much on the projection.", "A run for this analysis departs from the ground state's: a moment differs by 0.49 μB. So one of the two isn't converged, or they are in different states. For that reason its figures, which follow, don't count as the crystal's values. States at the Fermi level, per eV and per atom of each element: La 5d 1.205, La 4f 0.104, Y 4d 0.845 and Co 3d 0.319. So the states there are 67% La 5d, 6% La 4f, 7% Y 4d, 8% Co 3d and 13% in other orbitals. The d shells of La and Y are wide enough to take in part of their neighbours' states, so their shares can be too high. The f shell of La is empty in the free atom, so its share depends much on the projection. All the states, of both spins, per eV and atom: 1.150 at the Fermi level. Below it they average 1.168 over 0.3 eV and 1.029 over 1.5 eV, and above it 1.240 and 1.645. Within 1.5 eV of the Fermi level, and averaged over about 0.1 eV, that density is highest (2.71) at the lower end of that range. It is lowest (0.40) at −0.55 eV.", "The remaining notes are on the crystal's structure and ground state.", "DFT often gives a metal weak moments that the real one lacks, so this one's may not be real."]}, "run_times": {"this_property": ["Our DFT code, r²SCAN single point with density of states, 4 runs (11 atoms, 10×10×10 k-mesh for the density of states, spin-polarised): from 2.6 min (150 k-points) to 5.9 min (8×8×8 k-mesh) on 16 vCPUs (AMD EPYC), summing to 18 min."]}}